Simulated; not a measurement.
{"formula": "RbNaRuO4", "space_group": "P2_1/m", "property": "Bader charges", "method": {"name": "r²SCAN, with Bader's analysis of the density", "program": "our DFT code", "known_error": "In our tests on over 100 crystals, our DFT code's and VASP's mean charges of an element differed by 0.01 e in the median, and by about 0.3 e at most, in perchlorates, where our DFT code's match a calculation with all the electrons."}, "notes": ["A Bader charge is not an oxidation state: in a salt it's usually smaller, and in an alloy it also counts how the atoms share the space.", "Our own script averages the atoms' charges, and gives any maximum of the density on a bond between two like atoms of a non-metal or metalloid to those atoms.", "The remaining notes are on the crystal's structure and ground state.", "r²SCAN can choose the wrong magnetic order, or give one to a crystal that really has none."], "caution": "The crystal's structure or ground state is in some doubt; see the notes after the results.", "values": {"mean_charges_e": {"Rb": 0.89, "Na": 0.89, "Ru": 2.05, "O": -0.96}, "mean_basin_volumes_Å3": {"Rb": 26.9, "Na": 9.0, "Ru": 12.4, "O": 18.9}}, "structure": {"cell": {"a": 6.01, "b": 6.004, "c": 7.419, "beta": 106.86}, "sites": [["Rb", "2e", 0.2269, 0.25, 0.4456], ["Na", "2e", 0.3107, 0.25, 0.9621], ["Ru", "2e", 0.7666, 0.25, 0.8415], ["O", "2e", 0.9289, 0.25, 0.6771], ["O", "2e", 0.9527, 0.25, 0.0724], ["O", "4f", 0.4341, 0.5236, 0.1983]], "relaxed_in": "r²SCAN", "starting_structure": "a calculated one from the Alexandria database"}, "ground_state": {"method": "r²SCAN", "program": "our DFT code", "energy_above_hull_meV_per_atom": 59, "magnetic_order": "antiferromagnetic"}, "notes_on_the_results": {"notes": ["The basins leave out 3% of the cell, where the density is under 0.001 electrons per bohr³.", "The remaining notes are on the crystal's structure and ground state.", "Without a U, the gap in r²SCAN of a compound with moments on an open d shell can be several times too narrow.", "The ground state leaves out spin–orbit coupling, which is strong on Ru, and can change or remove the moments, and with them the order and any gap."]}, "run_times": {"this_property": ["Our DFT code, r²SCAN single point with Bader charges (28 atoms, 72 k-points, spin-polarised): 1.9 min on 16 vCPUs (AMD EPYC)."]}}